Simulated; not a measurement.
{"fragment": "CHCOH", "formula": "C2H2O", "face": "Rh(111)", "about": "Part of a network of reactions for the thermal atomic layer deposition of Rh on itself. The slab was cut from the crystal at rev-vdW-DF2's lattice (a = 3.811 Å), and is 6.6 Å thick, with its lowest 50% of atoms held. In rev-vdW-DF2's tests of this slab with Cl, CO and an adatom, a finer k-mesh than the energies' moved an energy of adsorption by up to 0.01 eV (0.6%), a wider cell (where the site was the same) by 0.04 eV (2.1%), and more held layers by 0.06 eV (3.0%), where the percentages are of those energies' mean size. The clean slab has no moment in rev-vdW-DF2, but r²SCAN+rVV10 has a magnetic state that is 3 meV an atom lower, which isn't used.", "method": "Plane-wave PAW DFT. rev-vdW-DF2 made the structures and vibrations, from starts that learned potentials proposed, and r²SCAN+rVV10, optB88-vdW and RPBE are single points on those structures. optB88-vdW is close kin to rev-vdW-DF2, so their agreement shows little, and RPBE has no dispersion, so it binds large fragments too weakly. A star marks what is adsorbed. Each fragment is alone in its cell on a clean face, where a film that grows is crowded and rough. Energies are electronic, with no zero-point energy unless they say so. The slab is Rh64, with its lowest 32 atoms held, in a cell of 1.01 nm² by 22.5 Å, with a dipole correction. Its k-mesh is 2×2 shifted for structures and 3×3 shifted for energies, which are extrapolated from a Gaussian smearing of 0.2 eV. Each energy had a search for lower electronic states. rev-vdW-DF2's also tested for a magnet, and the other methods have spin only where it found one. Free molecules and solids were relaxed in rev-vdW-DF2 too, in cells and meshes of their own, and each method has one cutoff for them and the slab. Atoms count as bonded within 1.22 times the sum of their covalent radii plus 0.1 Å, and hollows of different stacking aren't told apart. Wavenumbers are with the slab held still, so by the reduced mass the stretch of a bond to one of its atoms is too low, by up to about half where that atom is much the lighter.", "search": "The learned potential PET-MAD relaxed 112 starts, which were made by docking it at random sites. It then tried 64 changes to the lowest. Another learned potential relaxed 144 more starts. DFT relaxed 4 of the proposed structures.", "known_errors": ["Against 9 binding energies of H, O and small molecules on Ru, Rh and Ir, derived from measurements, the mean absolute error was 0.33 eV (29% of the mean size) in rev-vdW-DF2, 0.49 (43%) in r²SCAN+rVV10, 0.33 (29%) in optB88-vdW and 0.29 (25%) in RPBE. In rev-vdW-DF2, all of them were too strong. RPBE's error is mostly that of NH₃ and two alkanes, which it binds too weakly or not at all. In rev-vdW-DF2, 7 differences between them of over 0.2 eV (0.61 on average) were 25% off, and 100% had the right sign. So rev-vdW-DF2 missed our pass mark (0.2 eV and 25%, with differences under 50% off and 85% right in sign). Trends between faces are barely tested. No measured case had a halogen, a precursor or a large ligand, or was on Mo or a compound.", "A random 75 early fragments were searched again, about three times as hard and from another seed. In rev-vdW-DF2 that found a state over 0.1 eV lower (3% of a mean formation energy) in 6 of them, by at most 0.8 eV. The larger ones among them had had about 50 to 65 starts on PET-MAD, where later ones have 112."], "adsorption_energy_eV": {"reaction": "CHCOH(g) → CHCOH*", "rev-vdW-DF2": -3.49, "r²SCAN+rVV10": -3.82, "optB88-vdW": -3.37, "RPBE": -2.62, "range": "1.20 eV, 36% of their mean size (0.45 eV without RPBE)", "signs": "agree"}, "formation_energy_eV": {"reaction": "2 CH4(g) + H2O(g) → CHCOH* + 4 H2(g)", "rev-vdW-DF2": 2.01, "r²SCAN+rVV10": 2.17, "optB88-vdW": 2.06, "RPBE": 3.02, "range": "1.01 eV, 44% of their mean size (0.16 eV without RPBE)", "signs": "agree"}, "desorption": {"about": "Whole, by detailed balance with an ideal gas, assuming that every collision sticks with no barrier, on 15 sites a nm². It may react sooner. The adsorbate's atoms vibrate harmonically on a rigid slab, with imaginary modes and those under 50 cm⁻¹ raised to that, which understates the entropy of what is loosely bound.", "°C": [200, 300, 400], "rev-vdW-DF2_zero_point_change_on_adsorbing_eV": 0.08, "free_energy_of_adsorption_at_10_Pa_eV": {"rev-vdW-DF2": [-2.12, -1.84, -1.56], "r²SCAN+rVV10": [-2.44, -2.17, -1.89], "optB88-vdW": [-2.0, -1.72, -1.45], "RPBE": [-1.25, -0.97, -0.69]}, "log10_rate_constant_per_s": {"rev-vdW-DF2": [-18.4, -12.1, -7.7], "r²SCAN+rVV10": [-21.9, -15.0, -10.1], "optB88-vdW": [-17.2, -11.1, -6.8], "RPBE": [-9.2, -4.5, -1.2], "range": [12.7, 10.5, 8.9], "range_without_RPBE": [4.7, 3.9, 3.3]}}, "in_rev-vdW-DF2": {"bonded": "C to 2 Rh (×2)", "bonds_to_the_slab_Å": {"C1–Rh(s)": [2.02, 2.11], "C3–Rh(s)": [1.98, 2.31]}, "own_bonds_Å": {"C1–H2": 1.1, "C1–C3": 1.41, "C3–O4": 1.34, "O4–H5": 0.98}, "bader_charge_e": -0.21, "bader_charges_e": {"C1": -0.22, "H2": 0.08, "C3": 0.43, "O4": -1.07, "H5": 0.57}, "work_function_eV": {"clean": 5.43, "with_it": 5.19}, "d_band_centre_of_the_bonded_atoms_when_clean_eV": -1.77, "largest_move_of_a_slab_atom_Å": 0.11, "wavenumbers_cm-1": "70 146 243 312 390 458 518 634 746 1009 1049 1211 1360 3016 3544", "poses_and_their_eV_above_it_on_the_structures_mesh": [["C to 2 Rh (×2)", 0.0], ["C to 2 Rh (×2)", 0.02]], "structure_Å": "C1 0.00 0.00 1.65; H2 -0.04 -0.69 2.50; C3 0.50 1.31 1.73; O4 1.00 1.81 2.87; H5 1.34 2.71 2.70; Rh(s) -1.29 -0.05 0.09; Rh(s) 1.44 -0.03 0.11; Rh(s) 0.09 2.35 0.10"}, "run_times": ["a search for a fragment's poses with the learned potential PET-MAD (69 atoms): 316 s on 16 vCPUs (AMD EPYC).", "relaxations with a learned potential, and not DFT (69 atoms): 13 s on one shared H100.", "rev-vdW-DF2 relaxation of a slab, 5 runs (64 to 69 atoms): 27 to 129 s each on 16 vCPUs (AMD EPYC).", "rev-vdW-DF2 single point on a slab, with a search for lower electronic states, 3 runs (64 to 69 atoms): 21 to 347 s each on 16 vCPUs (AMD EPYC).", "r²SCAN+rVV10 single point on a slab, with a search for lower electronic states, 2 runs (64 to 69 atoms): 103 to 172 s each on 16 vCPUs (AMD EPYC).", "optB88-vdW single point on a slab, with a search for lower electronic states, 2 runs (64 to 69 atoms): 43 to 50 s each on 16 vCPUs (AMD EPYC).", "RPBE single point on a slab, with a search for lower electronic states, 2 runs (64 to 69 atoms): 26 to 37 s each on 16 vCPUs (AMD EPYC).", "rev-vdW-DF2 force constants of an adsorbate by finite differences in the DFT code (69 atoms): 398 s on 16 vCPUs (AMD EPYC)."]}